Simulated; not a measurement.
{"formula": "Ho2Zn(SO4)2(TeO3)2", "space_group": "P-1", "property": "surface energy and band edges", "of": {"face": "(0 0 1)", "termination": "Ho, with O at 0.48 Å beneath it as cut"}, "method": {"name": "r²SCAN on a slab, with HSE06 for the band edges that are marked so", "program": "our DFT code", "known_error": "In our tests on ten faces, ionisation energies were on average 0.4 eV off in HSE06 and 0.8 in r²SCAN, and up to 1.1 and 1.7 too low (MgO), and seven faces' affinities 0.3 and 0.4 eV off on average, and up to 0.9 and 1.2; the surface energy is untested."}, "notes": ["The band edges are the crystal's own, and leave out the face's states in the gap.", "The cut breaks 19.7 Ho–O (2.30 to 2.52 Å) bonds per nm², for the two new faces together.", "The band edges leave out the 4f levels of Ho, which may really lie in the gap and set the ionisation energy or the affinity.", "The slab is bare and stoichiometric. A learned potential (PET-OMat) chose its cut and starting positions, from which r²SCAN relaxed it, with its middle held. A reconstruction may have been missed.", "The values leave out spin–orbit coupling.", "The remaining notes are on the crystal's structure and ground state.", "Ho is calculated as trivalent, with its 4f electrons held in the core, so their moment and levels are left out. Its PAW file is pslibrary's, regenerated with an added f projector that was set by agreement with VASP.", "The gap in r²SCAN is usually too narrow, but the 4f levels that are left out, above all Pr's and Tb's, can really lie inside a wide gap, and make the real one narrower still.", "The ground state's values with spin–orbit coupling are our DFT code's without it, plus the changes that VASP finds in r²SCAN, since our DFT code can't add it with our PAW files that hold 4f electrons in the core."], "caution": "Some of these results are doubtful; see the notes after them.", "values": {"surface_energy_J_per_m2": 0.76, "ionisation_energy_eV": 7.65, "electron_affinity_eV": 3.06, "ionisation_energy_hse06_eV": 8.62, "electron_affinity_hse06_eV": 2.79, "gap_at_face_eV": 4.39, "empty_surface_states_below_conduction_bottom_eV": 0.2, "tensile_surface_stress_averaged_over_directions_N_per_m": 0.8, "outer_atoms_move_out_from_slab_middle_A": {"Ho": -0.54}}, "structure": {"cell": {"a": 5.232, "b": 7.776, "c": 8.055, "alpha": 64.27, "beta": 73.24, "gamma": 85.44}, "sites": [["Ho", "2i", 0.0775, 0.2518, 0.5177], ["Zn", "1a", 0, 0, 0], ["Te", "2i", 0.4847, 0.7255, 0.1625], ["S", "2i", 0.2408, 0.7538, 0.7483], ["O", "2i", 0.1092, 0.5913, 0.751], ["O", "2i", 0.1336, 0.77, 0.9304], ["O", "2i", 0.1785, 0.9249, 0.5865], ["O", "2i", 0.2479, 0.5593, 0.3958], ["O", "2i", 0.2487, 0.923, 0.1686], ["O", "2i", 0.2783, 0.1943, 0.7459], ["O", "2i", 0.4686, 0.2672, 0.2871]], "relaxed_in": "r²SCAN", "starting_structure": "a calculated one from the Materials Project", "slab": {"atoms": 63, "thickness_A": 20.9, "surface_cell": {"a": 5.23, "b": 7.78, "gamma": 85.4}}}, "ground_state": {"method": "r²SCAN", "program": "our DFT code", "energy_above_hull_meV_per_atom": 0, "magnetic_order_without_4f_moments": "none"}, "notes_on_the_results": {"notes": ["Relaxing moves O atoms by up to 2.3 Å, so the values are of a face that has rearranged, and may no longer end as it was cut.", "Another cut of this face gives 0.61 J/m²."]}, "run_times": {"this_property": ["The learned potential PET-OMat, first guess at the structure, which DFT may not use (21 atoms): 10 s on 4 vCPUs (AMD EPYC).", "The learned potential PET-OMat, screening and relaxations of candidate slabs, 4 runs: from 3.8 min (at most 128 atoms, 1 face) to 12 min (at most 128 atoms, 14 faces) on 16 vCPUs, summing to 24 min.", "Our DFT code, r²SCAN relaxation in a fixed cell, 8 runs (cell with vacuum): from 31 s (42 atoms, 8 k-points, 7 steps) to 1.7 min (126 atoms, 6 k-points, 8 steps) on 16 vCPUs (AMD EPYC), summing to 6.9 min.", "Our DFT code, r²SCAN single point, 13 runs: from 11 s (42 atoms, 6 k-points, cell with vacuum) to 68 s (126 atoms, 6 k-points, cell with vacuum) on 16 vCPUs (AMD EPYC), summing to 5.5 min.", "Our DFT code, r²SCAN single point, 3 runs (21 atoms, 48 k-points): 16 to 18 s each on 4 vCPUs (AMD EPYC), summing to 51 s.", "Our DFT code, r²SCAN single point with band energies, 4 runs (cell with vacuum): from 52 s (63 atoms, 12 k-points, bands at 29 k-points) to 2.0 min (126 atoms, 6 k-points, bands at 17 k-points) on 16 vCPUs (AMD EPYC), summing to 4.8 min.", "Our DFT code, r²SCAN single point with band energies, 2 runs (21 atoms, bands at 1 k-point): 12 s (24 k-points) and 13 s (36 k-points) on 4 vCPUs (AMD EPYC).", "Our DFT code, HSE06 single point with band energies (21 atoms, 24 k-points, bands at 3 k-points): 2.2 min on 16 vCPUs (AMD EPYC).", "Our DFT code, HSE06 single point, 3 runs (42 atoms, 6 k-points, cell with vacuum): 7.3 to 13 min each on 16 vCPUs (AMD EPYC), summing to 29 min.", "Our DFT code, HSE06 single point (84 atoms, 4 k-points, cell with vacuum): 2.4 h on 32 vCPUs (AMD EPYC).", "Together these used 95 vCPU-hours.", "These runs were for 4 cuts of its faces together."]}}